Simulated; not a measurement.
{"formula": "Eu2GeSe4", "space_group": "P2_1/m", "property": "Bader charges", "method": {"name": "r²SCAN+rVV10, with Bader's analysis of the density", "program": "our DFT code", "known_error": "In our tests on over 100 crystals, our DFT code's and VASP's mean charges of an element differed by 0.01 e in the median, and by about 0.3 e at most, in perchlorates, where our DFT code's match a calculation with all the electrons."}, "notes": ["A Bader charge is not an oxidation state: in a salt it's usually smaller, and in an alloy it also counts how the atoms share the space.", "Our own script averages the atoms' charges, and gives any maximum of the density on a bond between two like atoms of a non-metal or metalloid to those atoms.", "The remaining notes are on the crystal's structure and ground state.", "A real form can lie above another if it is made at high pressure or temperature. DFT can also misrank two forms, as r²SCAN puts rutile above anatase, and hcp Co above bcc.", "r²SCAN can make the volume of a compound of divalent Eu 5% too small.", "r²SCAN puts europium's filled 4f states too high, so the real gap may be much wider than r²SCAN's.", "r²SCAN+rVV10 can choose the wrong magnetic order, or give one to a crystal that really has none."], "caution": "The crystal's structure or ground state is in some doubt; see the notes after the results.", "values": {"mean_charges_e": {"Eu": 1.49, "Ge": 0.98, "Se": -0.99}, "mean_basin_volumes_Å3": {"Eu": 21.0, "Ge": 14.7, "Se": 33.0}}, "structure": {"cell": {"a": 6.919, "b": 6.901, "c": 8.288, "beta": 107.63}, "sites": [["Eu", "2e", 0.2335, 0.25, 0.0602], ["Eu", "2e", 0.2479, 0.25, 0.5605], ["Ge", "2e", 0.7678, 0.25, 0.1937], ["Se", "2e", 0.5845, 0.25, 0.3921], ["Se", "2e", 0.5859, 0.25, 0.9029], ["Se", "4f", -0.0001, 0.5088, 0.2538]], "relaxed_in": "r²SCAN+rVV10", "starting_structure": "a calculated one from the Materials Project"}, "ground_state": {"method": "r²SCAN+rVV10", "program": "our DFT code", "energy_above_hull_meV_per_atom": 34, "magnetic_order": "ferromagnetic", "kind_of_order_is_decided_in_this_method": false}, "notes_on_the_results": {"notes": ["The remaining notes are on the crystal's structure and ground state.", "Another structure of this formula, one built by analogy with a form of Sr₂GeSe₄, in space group Ama2, lies 21 meV per atom below the crystal.", "The magnetic order is undecided, since the lowest states are too close to rank with confidence."]}, "run_times": {"this_property": ["Our DFT code, r²SCAN+rVV10 single point with Bader charges (14 atoms, 96 k-points, spin-polarised): 71 s on 16 vCPUs (AMD EPYC)."]}}